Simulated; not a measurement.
{"formula": "Cs3PtO2", "space_group": "Pnnm", "property": "refractive index and optical absorption", "method": {"name": "r²SCAN+rVV10 by independent particles, moved to HSE06's gap, without excitons, local fields, phonons or spin–orbit coupling", "program": "dft", "known_error": "We have no test on magnets, and in our tests on 54 other crystals with direct gaps over 1.2 eV, it missed the refractive index measured below the gap by 3% on average."}, "notes": ["Spin–orbit coupling, which is left out, may change the gap and this spectrum.", "The onsets share the error of HSE06's gap. In our one test on a magnet of a 4d or 5d metal HSE06's gap was about 2 eV wider than the measured one, and in 44 magnetic insulators of 3d metals it missed by 0.7 eV on average.", "The remaining notes are on the crystal's structure and ground state.", "Without a U, the gap in r²SCAN+rVV10 of a compound with moments on an open d shell can be several times too narrow.", "The magnetic orders were compared without spin–orbit coupling, which is strong on Pt, and can change which is lowest.", "r²SCAN+rVV10 can choose the wrong magnetic order, or give one to a crystal that really has none."], "caution": "Some of these results are doubtful; see the notes after them.", "structure": {"cell": {"a": 6.224, "b": 11.477, "c": 4.733}, "sites": [["Cs", "2a", 0, 0, 0], ["Cs", "4g", 0.4173, 0.2291, 0], ["Pt", "2c", 0, 0.5, 0], ["O", "4g", 0.2373, 0.609, 0]], "relaxed_in": "r²SCAN+rVV10", "starting_structure": "a calculated one from the Open Quantum Materials Database"}, "values": {"refractive_index_at_long_wavelengths": 2.05, "electronic_permittivity": 4.19, "refractive_index_at_589_nm": 1.91, "refractive_index_at_589_nm_by_polarisation": {"along a": 1.86, "along b": 1.98, "along c": 1.89}, "birefringence_at_long_wavelengths": 0.065, "birefringence_at_589_nm": 0.13, "abbe_number": null, "onset_of_direct_absorption_at_1_per_μm_eV": 1.65, "onset_above_band_gap_eV": 0.11, "onset_of_direct_absorption_at_10_per_μm_eV": 1.71, "direct_absorption_at_589_nm_per_μm": 0.13, "efficiency_of_an_ideal_solar_cell_0.5_μm_thick_by_direct_absorption_percent": 14.5}, "ground_state": {"method": "r²SCAN+rVV10", "program": "dft", "energy_above_hull_meV_per_atom": 0, "magnetic_order": "antiferromagnetic", "kind_of_order_is_decided_in_this_method": false}, "notes_on_the_results": {"notes": ["Every transition is moved up by 1.30 eV, which makes the least direct gap 1.64 eV, as in HSE06. The band gap in HSE06 is 1.54 eV, and without phonons nothing is absorbed between the two.", "The transition across r²SCAN+rVV10's least direct gap is forbidden or nearly so: its Kane energy 2|p|²/m is under 0.01 eV. The first transition at that point whose mean Kane energy is 1 eV or more lies 2.34 eV higher. But absorption is strong just above that gap, so the transition across the least direct gap doesn't describe the edge.", "The polarisations' onsets lie close together: their spread, from where one reaches 1 per μm to where all do, is 0.02 eV.", "Up to 9 eV, the mean ε₂, smoothed by 0.1 eV, has peaks of 2.2 at 1.7 eV, 4.5 at 4.2 eV, 4.2 at 5.5 eV and 3.0 at 8.7 eV.", "Light of 589 nm lies above the direct gap, so the index there is the real part of a complex one, which we haven't tested and which can change fast with the wavelength. The mean index rises by 0.3698 from 656 to 486 nm, for an Abbe number of 2.5, which doesn't count, since the crystal absorbs at or near those wavelengths.", "Sunlight (AM1.5G) offers 27.5 mA/cm² above the band gap of 1.54 eV, of which a film 500 nm thick on a mirror, with no reflection at its front, absorbs 12.9 by direct transitions. With only the radiative loss of a perfect absorber with that gap, a film's efficiency would be 14.5%. That is as uncertain as the absorption near the edge.", "The shift exceeds the gap that it corrects, so the strength of the absorption near the edge is uncertain. Where that absorption is strong, the index is uncertain too, even at long wavelengths. In a magnet one shift for all transitions is crude, and those within an ion's own shell, which colour many such crystals, are missing. If p, d or f levels of Pt form a band edge, spin–orbit coupling mixes them, which can brighten a weak or forbidden transition, though not one that parity forbids.", "The order of its spins splits polarisations that the given structure makes alike, so the spread of the onsets is unsure, and the birefringence may owe something to that order.", "HSE06 can hold up moments and open a false gap in a compound of a 4d or 5d metal that is really a metal, as many ruthenates and molybdates are.", "The remaining notes are on the crystal's structure and ground state.", "The magnetic order is undecided, since the lowest states are too close to rank with confidence.", "The gap depends on the order: in r²SCAN+rVV10 and on the same k-points, another state, with a net moment of 1.0 μB per formula unit, has a gap that is 0.15 eV narrower."]}, "run_times": {"this_property": ["HSE06 single point with band energies (24 atoms, 16 k-points, bands at 5 k-points, spin-polarised): 60 s on 32 vCPUs (AMD EPYC).", "r²SCAN+rVV10 single point with independent-particle optics (24 atoms, 60 k-points, 30-point k-mesh for the optics, 254 bands, k·p interpolation between the k-points, spin-polarised): 89 s on 16 vCPUs (AMD EPYC).", "r²SCAN+rVV10 single point with independent-particle optics (24 atoms, 60 k-points, 1 k-point for the optics, 51 empty bands, spin-polarised): 68 s on 16 vCPUs (AMD EPYC).", "Together these used 74 vCPU-minutes."]}}